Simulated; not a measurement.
{"formula": "NbNi7As2", "space_group": "I4/mmm", "property": "relaxed structure and formation energy", "method": {"name": "r²SCAN", "program": "dft", "known_error": "On magnetic metals in our tests, it missed measured formation enthalpies by 0.08 eV per atom and volumes by 2% on average. Its competing phases and elements may have used any of our builds. Put on one zero, their energies agreed within 0.13 meV per atom in nine of ten, but about one magnetic run in fifty ended in another state."}, "notes": ["A learned potential took the relaxation's first steps, and DFT finished it. No distortion of lower symmetry was looked for, except any that an order of spins or orbitals brings, so the crystal may be unstable against one.", "The hull is built from a list of measured and predicted phases of these elements, in the same method. Most of those were relaxed by a learned potential and then loosely by DFT, which in a few left the potential's cell as it was.", "In our tests the cohesive energies of 22 transition metals missed by 0.4 eV per atom on average, and a compound carries its elements' errors in proportion.", "The states at the Fermi level are averaged over about 0.1 eV.", "A label such as Ni1 counts that element's sites, in the structure's order.", "The formation energy is relative to bcc Nb, ferromagnetic fcc Ni and black As (not its usual form).", "Our list of phases has no other structure of this formula, so none was compared."], "caution": "Some of these results are doubtful; see the notes after them.", "values": {"formation_energy_eV_per_atom": -0.209, "energy_above_hull_meV_per_atom": 54, "cohesive_energy_eV_per_atom": 4.68, "band_gap_eV": 0.0, "states_at_fermi_level_per_eV_per_atom": 0.46, "unenhanced_sommerfeld_coefficient_mJ_per_K2_per_mol_of_atoms": 1.09, "density_g_per_cm3": 8.46, "volume_Å3_per_atom": 12.82, "magnetic_order": "ferromagnetic", "kind_of_order_is_decided_in_this_method": true, "net_moment_μB_per_formula_unit": 1.01, "dimensions_of_bonding": 3, "is_polar": false, "nearest_neighbours_Å": {"Ni–As": 2.34, "Nb–Ni": 2.57, "Ni–Ni": 2.57}, "neighbours": {"Nb": "12 Ni (8 at 2.57 and 4 at 2.60 Å) [cuboctahedron]", "Ni1": "8 Ni at 2.57 Å and 4 Nb at 2.60 Å [cuboctahedron]", "Ni2": "4 As at 2.34 Å and 6 Ni (4 at 2.60 and 2 at 2.96 Å) [NiAs₄ tetrahedron, angles 103 to 113°]", "Ni3": "2 As at 2.37 Å, 2 Nb at 2.57 Å and 7 Ni (2 at 2.57, 4 at 2.60 and 1 at 2.96 Å)", "As": "8 Ni (4 at 2.34 and 4 at 2.37 Å) [AsNi₈ cube]"}, "shortest_distances_of_other_pairs_Å": {"Nb–Nb": 3.67}, "lowest_mixture_of_other_formulas": [{"formula": "Ni12As5", "space_group": "I4/m", "share_of_atoms": 0.606, "formation_energy_eV_per_atom": -0.224, "structure_is_by_analogy": true}, {"formula": "NbNi3", "space_group": "Pmmn", "share_of_atoms": 0.334, "formation_energy_eV_per_atom": -0.281, "structure_is_from": "the Materials Project"}, {"formula": "Nb3Ni4As4", "space_group": "Pm", "share_of_atoms": 0.06, "formation_energy_eV_per_atom": -0.55, "structure_is_by_analogy": true}], "energy_above_that_mixture_meV_per_atom": 54}, "structure": {"cell": {"a": 3.673, "c": 19.015}, "sites": [["Nb", "2a", 0, 0, 0], ["Ni", "2b", 0, 0, 0.5], ["Ni", "4d", 0, 0.5, 0.25], ["Ni", "8g", 0, 0.5, 0.0945], ["As", "4e", 0, 0, 0.3263]], "relaxed_in": "r²SCAN", "before_relaxation": {"source": "a calculated one from the Alexandria database", "space_group": "I4/mmm", "cell": {"a": 3.716, "c": 19.169}, "sites": [["Nb", "2a", 0, 0, 0], ["Ni", "2b", 0, 0, 0.5], ["Ni", "4d", 0, 0.5, 0.25], ["Ni", "8g", 0, 0.5, 0.095], ["As", "4e", 0, 0, 0.3259]]}}, "notes_on_the_results": {"notes": ["Through its 4 As, Ni2 shares edges with 6 Ni, and corners with 16 Ni (Ni–As–Ni 103 to 179°). Through its 2 As, Ni3 shares an edge with 1 Ni, and corners with 12 Ni (Ni–As–Ni 66 to 179°). That count leaves out Nb.", "DFT often gives a metal weak moments that the real one lacks, so this one's may not be real."]}, "run_times": {"relaxation_and_ground_state": ["The learned potential PET-OMat, first guess at the structure, which DFT may not use (10 atoms): 7 s on 4 vCPUs (AMD EPYC).", "r²SCAN single point, 7 runs: from 10 s (10 atoms, 256 k-points, light settings) to 48 s (20 atoms, 128 k-points, spin-polarised, light settings) on 4 vCPUs (Intel Xeon), summing to 2.8 min.", "r²SCAN single point, 3 runs (spin-polarised): from 15 s (10 atoms, 784 k-points) to 48 s (20 atoms, 392 k-points) on 16 vCPUs (Intel Xeon), summing to 95 s.", "r²SCAN relaxation, 2 runs (spin-polarised): 10 s (10 atoms, 288 k-points, 5 steps) and 43 s (20 atoms, 392 k-points, 4 steps) on 16 vCPUs.", "r²SCAN single point, 2 runs (spin-polarised, light settings): 3.1 min (10 atoms, 256 k-points) and 5.3 min (20 atoms, 128 k-points) on 4 vCPUs (Intel Xeon).", "r²SCAN single point, 4 runs (spin-polarised, light settings): from 35 s (20 atoms, 196 k-points) to 4.7 min (40 atoms, 128 k-points) on 16 vCPUs, summing to 6.9 min.", "r²SCAN single point with band energies (10 atoms, 784 k-points, bands at 157 k-points, spin-polarised): 12 s on 16 vCPUs (AMD EPYC).", "Together these used 3.3 vCPU-hours."]}}